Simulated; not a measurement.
{"formula": "LiAuIn2Te4", "space_group": "I-42m", "property": "effective masses", "method": {"name": "r²SCAN+rVV10 without spin–orbit coupling or phonons, as the bare bands' conductivity masses, averaged over each edge's carriers at 300 K", "program": "The DFT code and BoltzTraP2 26.3.1", "known_error": "In our tests against HSE06 with spin–orbit coupling, r²SCAN's mean masses were 8% off for the electrons of 12 semiconductors and 13% off for the holes of nine, which were mostly too light."}, "notes": ["A carrier's mass is the harmonic mean over directions.", "The distance to the next band is the least at one k-point, among the states within 0.1 eV of the edge.", "Spin–orbit coupling on its heavy atoms can change the masses markedly.", "Spin–orbit coupling splits a degenerate valence top, and can make the holes' density-of-states mass lighter.", "The remaining notes are on the crystal's structure and ground state.", "Without spin–orbit coupling, a narrow gap in r²SCAN+rVV10 of a compound of Sb, Te, Hg or Tl can be too wide as well as too narrow.", "With spin–orbit coupling a gap in r²SCAN+rVV10 is usually too narrow, so it needn't be nearer the real one than the gap without."], "values": {"electron_mass_mₑ": 0.11, "electron_density_of_states_mass_mₑ": 0.1, "effective_density_of_conduction_states_at_300_K_per_cm3": 8.4e+17, "conduction_bottom_at": "Γ", "distance_to_the_next_conduction_band_eV": 1.46, "hole_mass_mₑ": 0.52, "hole_masses_by_direction_mₑ": {"in the ab plane": 0.49, "along c": 0.58}, "hole_density_of_states_mass_mₑ": 1.2, "effective_density_of_valence_states_at_300_K_per_cm3": 3.3e+19, "valence_top_at": "Γ", "distance_to_the_next_valence_band_eV": 0.0}, "structure": {"cell": {"a": 6.331, "c": 12.949}, "sites": [["Li", "2a", 0, 0, 0], ["Au", "2b", 0, 0, 0.5], ["In", "4d", 0, 0.5, 0.25], ["Te", "8i", 0.2476, 0.2476, 0.1186]], "relaxed_in": "r²SCAN+rVV10", "starting_structure": "a calculated one from the Alexandria database"}, "ground_state": {"method": "r²SCAN+rVV10", "program": "dft", "energy_above_hull_meV_per_atom": 33, "magnetic_order": "none"}, "notes_on_the_results": {"notes": ["Two bands meet at the valence top, to within 5 meV."]}, "run_times": {"this_property": ["r²SCAN+rVV10 single point with band energies (8 atoms, 5×5×5 k-mesh, bands at 27 k-points): 25 s on 4 vCPUs (Intel Xeon).", "r²SCAN+rVV10 single point with band energies, 5 runs (8 atoms, 5×5×5 k-mesh): from 13 s (bands at 252 k-points) to 35 s (bands at 320 k-points) on 16 vCPUs, summing to 1.8 min.", "BoltzTraP2, band interpolation and Boltzmann transport (8 atoms, 4 bands, 625 irreducible k-points): 11 s on 4 vCPUs (AMD EPYC).", "Together these used 31 vCPU-minutes."]}}